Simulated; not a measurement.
{"formula": "La3Ni2O7", "space_group": "I4/mmm", "property": "band gap", "method": {"name": "HSE06, without phonons or spin–orbit coupling", "program": "dft", "known_error": "In our tests HSE06 and r²SCAN disagreed on which magnets are half-metals, as on Co₂MnSi and Co₂FeSi, and we have no test of one spin's gap against measurement."}, "notes": ["HSE06 exaggerates a metal's splitting of the spins, and can make a half-metal of one that really has no such gap, or no moments.", "The calculation keeps the crystal's symmetry, so it could miss a gap that needs orbitals or charges to order, or atoms to pair.", "The remaining notes are on the crystal's structure and ground state.", "A measured crystal that otherwise matches it is reported with a distortion to a lower symmetry, which the calculated one lacks.", "r²SCAN+U can choose the wrong magnetic order, or give one to a crystal that really has none."], "caution": "The crystal's structure or ground state is in some doubt; see the notes after the results.", "values": {"band_gap_eV": 0.0, "gap_of_one_spin_eV": 3.84, "sizes_of_the_largest_moments_within_atomic_spheres_μB": {"Ni": 1.43}}, "measured": ["Measured on La3Ni2O7 (Cmcm): ordered moment 0.66 μB (powder, for Ni, 4 K, muon spin rotation)."], "structure": {"cell": {"a": 3.853, "c": 20.271}, "sites": [["La", "2a", 0, 0, 0], ["La", "4e", 0, 0, 0.1789], ["Ni", "4e", 0, 0, 0.4019], ["O", "2b", 0, 0, 0.5], ["O", "4e", 0, 0, 0.296], ["O", "8g", 0, 0.5, 0.0974]], "relaxed_in": "r²SCAN+U (U = 2.4 eV on Ni)", "starting_structure": "a calculated one from the Open Quantum Materials Database"}, "ground_state": {"method": "r²SCAN+U", "program": "dft", "energy_above_hull_meV_per_atom": 14, "band_gap_eV": 0.0, "magnetic_order": "ferromagnetic", "kind_of_order_is_decided_in_this_method": false}, "notes_on_the_results": {"notes": ["It is a half-metal in HSE06: the minority spin has a gap of 3.84 eV, with the Fermi level about 1.6 eV above the gap's lower edge.", "In r²SCAN+U it is a half-metal too.", "The remaining notes are on the crystal's structure and ground state.", "Another structure of this formula, a measured one (COD 1521521) in space group Cmcm, lies 9 meV per atom below the crystal.", "The magnetic order is undecided, since the lowest states are too close to rank with confidence.", "The crystal comes out as a metal with its U, which suits insulators: a U favours moments, and an order of charges or orbitals that would open a gap can be missed."]}, "run_times": {"this_property": ["HSE06 single point with band energies, 2 runs (12 atoms, 147 k-points, bands at 6 k-points, spin-polarised): 5.8 to 6.7 min each on 16 vCPUs (AMD EPYC).", "PBEsol+U single point, 2 runs (12 atoms, 25 k-points, spin-polarised): 6 s each on 4 vCPUs (AMD EPYC).", "PBEsol+U search for the lowest filling of the orbitals (12 atoms, 25 k-points, spin-polarised, light settings): 10 s on 4 vCPUs (AMD EPYC).", "Together these used 3.3 vCPU-hours."]}}